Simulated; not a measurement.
{"material": "amorphous SiO₂/largely crystalline HfO₂ with an oxide layer of 50% Nb and 50% Tm, at 10.9×10¹⁴ cations/cm²", "family": "thinner and thicker dipole layers between amorphous silica and largely crystalline hafnia", "design": {"dopant": "Nb", "codopant": "Tm", "share": 50, "cations": 12}, "added_cations_1e14_per_cm2": {"Nb": 5.44, "Tm": 5.44}, "method": "Learned potentials made this structure. NEP89 quenched the two films, and PET-MAD relaxed them, and then, with every mass set to 25 u, melted the middle of the stack at 5000 K, held it at 3200 K for 4.5 ps, cooled it to 1400 K in 9 ps and then to 100 K, and relaxed it. r²SCAN in our DFT code at 500 eV (PAW, Γ point, dipole correction) then relaxed it for up to 12 steps, towards 0.12 eV/Å. Atoms tagged 0 stayed where the potentials put them, and those tagged 2 moved as one body. The undoped stacks' and crystalline oxides' values were calculated beforehand in our DFT code, with the same PAW files. A threshold shift is the vacuum step of a blank, which is the same stack with a layer of HfO₂, less this stack's. The learned potential is poor for open 4f shells, so it melted Lu in place of Tm, and only the DFT relaxation tells the two apart. There Tm is trivalent, with its 4f electrons held in the core, so their levels are left out of the gap. The blank's layer has as many cations as this one. What HSE06 adds to the blank is taken from a blank with eight. No cell was tested for whether bonds still join the silica to the hafnia.", "check_against_measurements": "At this dose the method failed its check. With La, Al and Y, mean shifts from the blank were 0.37 V off, where predicting no shift gives 0.29, though the three came out in the measured order. From the stack with no layer, which wasn't the check's zero, they were 0.20 V off. The measured values were interpolated or scaled from other doses, and the other elements and quantities are unchecked at this one. No measured shift was compared for Nb. No measured shift was compared for Tm.", "limits": "There is no silicon channel, gate metal or fixed charge, and the layer was put at the interface by hand. The potentials have no explicit long-range electrostatics. PET-MAD's energies favour large dipoles more than r²SCAN's do, so it probably exaggerates differences between layers. The slab's free faces can set its gap. The melt's height is fixed by an assumed volume for each oxide, which the added thickness mostly repeats.", "note": "This is one small glass. Its step scatters from glass to glass by 0.6 to 1.2 V, depending on the layer, so only the mean of many is a prediction. A state's shares are as our DFT code divides it among the atoms, and another division would give other shares.", "caution": "Some of these results are doubtful; see the notes after them.", "zero_of_the_shifts": "The blank only adds HfO₂ to HfO₂, which should shift nothing, yet its vacuum step lies 0.41 ± 0.05 V from that of the stack with no layer, for an unknown cause. So the zero of these shifts is unsure by about that much, and those from the blank were mostly more negative than the measured ones. This layer's mean shift is negative from the blank and positive from the stack with no layer, so the calculation doesn't show which way it moves a threshold.", "threshold_shift_of_all_cells_V": {"mean": -0.107, "standard_error": 0.078, "cells": 128, "mean_from_the_stack_with_no_layer": 0.303}, "r2SCAN": {"vacuum_step_hafnia_less_silica_eV": -1.341, "slab_gap_eV": 3.014, "highest_filled_state_shares": {"O": 0.93, "Si": 0.0, "Hf": 0.06, "Nb": 0.0, "Tm": 0.0}, "lowest_empty_state_shares": {"O": 0.33, "Si": 0.0, "Hf": 0.05, "Nb": 0.6, "Tm": 0.01}, "threshold_shift_V": -0.463, "largest_force_left_eV_per_angstrom": 0.085, "dopants": {"Nb": {"effective_coordination_number": 4.8, "oxygen_bond_angstrom": 1.928, "share_of_its_oxygens_on_Si": 0.14, "share_of_its_oxygens_on_Hf": 0.68}, "Tm": {"effective_coordination_number": 4.99, "oxygen_bond_angstrom": 2.207, "share_of_its_oxygens_on_Si": 0.48, "share_of_its_oxygens_on_Hf": 0.32}}, "Si_O_Si_bridges": 41, "oxygens_on_one_Si": 14, "O_O_bonds": 0}, "structure_from_the_learned_potentials": {"cell_angstrom": [10.5, 10.5, 31.0], "elements": "O O Si O O O O Si O O O Si O O O Si O Si Si O O O O O O O Si O Si Si O O O Si O O Si O Si O Si O O O O Si O O Si O Si O O O O Si O O Si O O Si Si O O Si Si O Si Si O O O O Hf O O O O O O O O O Hf Hf O Hf Hf O O Hf O Hf O O O Hf O Hf Hf O O O O O O Hf Hf O O O Hf Hf O O Hf O Hf O O Hf O O O Hf O O O O Hf Hf O Hf O O O Hf O O O O Hf Hf Nb O O O O O O Nb Nb O Tm O O O Tm O O O O O O Nb O O Nb O Tm O O Tm Tm O O Tm Nb O", "tags": "100010011000011001001011001001101010111110011001111100111000010011110011221211122212221211122112112121212221221112121211222212211112221121112121111111111111111111111111111111111111", "positions_angstrom": [[6.385, 9.048, 10.134], [10.329, 9.98, 5.682], [3.38, 1.358, 6.385], [6.757, 5.049, 8.579], [0.679, 9.3, 10.212], [6.169, 8.656, 5.881], [4.841, 9.188, 8.064], [2.445, 9.94, 15.739], [3.425, 6.608, 11.909], [3.032, 5.545, 5.456], [8.821, 7.913, 5.758], [7.364, 7.682, 6.425], [7.902, 3.769, 6.61], [8.25, 7.363, 10.655], [2.883, 2.08, 10.467], [0.332, 0.782, 6.5], [10.494, 8.426, 7.79], [4.096, 2.066, 9.394], [10.331, 9.633, 8.879], [9.469, 2.91, 8.606], [9.076, 4.908, 10.644], [4.723, 3.605, 9.206], [5.932, 5.023, 11.141], [5.045, 0.782, 9.833], [10.488, 4.592, 6.902], [1.016, 7.548, 5.491], [8.896, 3.349, 10.073], [3.54, 8.05, 6.119], [9.413, 3.357, 7.045], [3.516, 8.237, 11.831], [8.039, 4.208, 14.663], [0.295, 0.471, 8.103], [9.67, 2.365, 11.082], [10.304, 8.426, 6.16], [1.265, 0.565, 15.522], [1.853, 0.997, 6.064], [0.555, 8.65, 11.694], [6.114, 0.294, 13.966], [2.787, 2.176, 12.084], [5.726, 6.29, 14.323], [10.374, 2.622, 12.524], [9.912, 2.078, 6.178], [6.963, 6.157, 6.121], [10.403, 5.355, 15.424], [1.119, 4.772, 9.453], [3.625, 4.202, 6.223], [1.872, 6.428, 7.622], [10.067, 9.351, 12.709], [7.731, 8.42, 9.518], [3.794, 8.9, 10.38], [6.152, 4.194, 9.808], [0.306, 4.156, 12.637], [3.558, 1.579, 7.992], [3.666, 2.724, 5.533], [3.896, 1.159, 12.703], [4.996, 9.661, 9.592], [4.663, 8.95, 12.784], [4.324, 0.111, 5.918], [2.386, 6.914, 6.138], [5.187, 4.408, 6.59], [7.48, 7.823, 8.024], [9.126, 6.292, 11.503], [4.714, 9.126, 6.462], [2.556, 3.998, 7.446], [2.048, 8.719, 12.332], [9.011, 5.541, 14.655], [4.623, 10.447, 13.494], [1.291, 1.739, 12.593], [6.7, 4.818, 6.967], [1.29, 4.928, 7.858], [8.835, 6.182, 13.113], [8.78, 9.649, 9.35], [6.301, 5.898, 25.479], [1.051, 8.652, 23.719], [1.02, 7.896, 21.679], [1.043, 5.925, 23.527], [8.083, 8.798, 20.888], [4.997, 7.539, 16.47], [2.25, 6.242, 17.44], [4.555, 8.654, 23.707], [4.554, 0.679, 23.522], [6.302, 0.648, 25.475], [5.775, 9.786, 21.816], [2.799, 5.9, 25.473], [9.804, 9.772, 24.016], [8.049, 1.935, 25.112], [2.748, 4.559, 21.918], [8.05, 7.184, 25.109], [1.019, 3.602, 21.175], [10.235, 1.964, 21.0], [7.831, 8.212, 17.722], [4.551, 1.937, 25.106], [4.55, 3.403, 23.716], [4.427, 1.56, 21.414], [6.431, 4.69, 21.918], [9.801, 8.337, 25.544], [4.497, 4.745, 16.675], [5.463, 3.712, 18.478], [6.299, 8.34, 25.531], [4.503, 5.434, 21.338], [4.551, 7.189, 25.1], [9.136, 4.417, 17.626], [6.299, 3.09, 25.54], [9.788, 4.334, 21.93], [1.047, 3.4, 23.716], [9.798, 5.895, 25.479], [8.057, 8.649, 23.718], [4.24, 8.633, 20.775], [9.796, 4.519, 24.009], [9.798, 3.088, 25.536], [9.849, 6.987, 21.614], [8.006, 5.896, 19.92], [7.856, 6.857, 21.577], [2.798, 4.52, 24.009], [10.305, 9.652, 21.934], [2.804, 8.339, 25.53], [8.303, 2.516, 17.69], [9.804, 0.647, 25.488], [1.08, 0.451, 21.1], [10.382, 6.723, 18.028], [2.798, 3.089, 25.536], [2.804, 9.772, 24.005], [8.056, 0.674, 23.531], [4.552, 5.924, 23.523], [1.553, 1.113, 19.159], [1.049, 1.936, 25.108], [2.805, 0.648, 25.473], [3.001, 7.091, 21.258], [4.577, 5.516, 19.259], [2.165, 3.272, 17.099], [1.314, 8.124, 18.036], [6.301, 4.521, 24.01], [8.047, 3.396, 23.716], [1.048, 7.186, 25.108], [2.445, 1.96, 21.563], [5.596, 3.665, 14.284], [8.048, 5.924, 23.527], [8.336, 6.256, 18.051], [4.085, 0.237, 19.994], [2.697, 9.636, 21.909], [1.046, 0.677, 23.527], [5.673, 7.193, 21.235], [6.308, 9.772, 24.005], [0.663, 4.786, 17.42], [4.118, 6.459, 17.631], [1.853, 8.518, 16.07], [6.696, 1.507, 21.184], [4.69, 3.277, 20.386], [8.018, 0.581, 18.724], [8.418, 1.087, 16.106], [7.268, 3.262, 19.249], [1.488, 1.606, 17.428], [8.549, 9.831, 17.198], [3.677, 10.084, 14.762], [8.039, 3.23, 21.301], [6.707, 3.058, 16.592], [10.287, 2.226, 17.389], [3.093, 3.76, 12.358], [4.78, 5.07, 12.781], [3.577, 8.203, 18.696], [2.999, 0.049, 17.186], [6.553, 5.425, 17.572], [1.15, 8.861, 19.886], [9.333, 1.916, 13.596], [10.34, 9.623, 17.537], [4.805, 10.425, 18.021], [7.291, 3.049, 10.103], [6.054, 9.984, 16.735], [7.095, 10.237, 20.449], [7.936, 6.437, 15.635], [1.635, 5.2, 11.379], [5.916, 9.322, 19.28], [0.185, 6.981, 11.488], [6.55, 8.285, 15.234], [7.212, 2.115, 14.569], [5.012, 1.728, 18.054], [8.508, 9.231, 15.327], [9.949, 0.042, 14.386], [6.282, 4.954, 15.565], [0.947, 4.304, 19.357]]}, "structure_after_r2SCAN": {"cell_angstrom": [10.5, 10.5, 31.0], "elements": "O O Si O O O O Si O O O Si O O O Si O Si Si O O O O O O O Si O Si Si O O O Si O O Si O Si O Si O O O O Si O O Si O Si O O O O Si O O Si O O Si Si O O Si Si O Si Si O O O O Hf O O O O O O O O O Hf Hf O Hf Hf O O Hf O Hf O O O Hf O Hf Hf O O O O O O Hf Hf O O O Hf Hf O O Hf O Hf O O Hf O O O Hf O O O O Hf Hf O Hf O O O Hf O O O O Hf Hf Nb O O O O O O Nb Nb O Tm O O O Tm O O O O O O Nb O O Nb O Tm O O Tm Tm O O Tm Nb O", "tags": "100010011000011001001011001001101010111110011001111100111000010011110011221211122212221211122112112121212221221112121211222212211112221121112121111111111111111111111111111111111111", "positions_angstrom": [[6.376, 9.088, 10.132], [10.329, 9.98, 5.682], [3.38, 1.358, 6.385], [6.757, 5.049, 8.579], [0.673, 9.32, 10.212], [6.169, 8.656, 5.881], [4.841, 9.188, 8.064], [2.256, 10.232, 15.557], [3.351, 6.661, 11.866], [3.032, 5.545, 5.456], [8.821, 7.913, 5.758], [7.364, 7.682, 6.425], [7.902, 3.769, 6.61], [8.224, 7.39, 10.593], [2.814, 2.123, 10.387], [0.332, 0.782, 6.5], [10.494, 8.426, 7.79], [4.081, 2.082, 9.384], [10.331, 9.633, 8.879], [9.469, 2.91, 8.606], [9.082, 4.931, 10.591], [4.723, 3.605, 9.206], [5.917, 5.053, 11.115], [5.028, 0.806, 9.839], [10.488, 4.592, 6.902], [1.016, 7.548, 5.491], [8.887, 3.361, 10.056], [3.54, 8.05, 6.119], [9.413, 3.357, 7.045], [3.451, 8.281, 11.832], [8.056, 4.302, 14.576], [0.295, 0.471, 8.103], [9.643, 2.37, 11.057], [10.304, 8.426, 6.16], [1.199, 0.958, 15.307], [1.853, 0.997, 6.064], [0.511, 8.679, 11.69], [6.044, 0.331, 13.87], [2.72, 2.217, 11.997], [5.662, 6.413, 14.213], [10.331, 2.603, 12.507], [9.912, 2.078, 6.178], [6.963, 6.157, 6.121], [10.38, 5.544, 15.28], [1.095, 4.771, 9.441], [3.625, 4.202, 6.223], [1.872, 6.428, 7.622], [9.987, 9.35, 12.686], [7.713, 8.466, 9.49], [3.781, 8.952, 10.4], [6.145, 4.201, 9.801], [0.238, 4.144, 12.646], [3.558, 1.579, 7.992], [3.666, 2.724, 5.533], [3.87, 1.213, 12.554], [4.983, 9.688, 9.586], [4.58, 8.978, 12.841], [4.324, 0.111, 5.918], [2.386, 6.914, 6.138], [5.187, 4.408, 6.59], [7.48, 7.823, 8.024], [9.102, 6.33, 11.418], [4.714, 9.126, 6.462], [2.556, 3.998, 7.446], [1.996, 8.78, 12.344], [8.977, 5.667, 14.537], [4.541, 10.545, 13.416], [1.255, 1.741, 12.519], [6.7, 4.818, 6.967], [1.29, 4.928, 7.858], [8.778, 6.259, 13.005], [8.773, 9.68, 9.325], [5.99, 6.238, 25.248], [0.74, 8.992, 23.488], [0.718, 8.21, 21.447], [0.731, 6.264, 23.296], [7.744, 9.114, 20.769], [4.719, 7.852, 16.224], [2.038, 6.553, 17.164], [4.243, 8.994, 23.476], [4.242, 1.019, 23.291], [5.99, 0.988, 25.244], [5.409, 10.181, 21.568], [2.487, 6.24, 25.242], [9.492, 10.112, 23.785], [7.738, 2.275, 24.881], [2.471, 4.859, 21.692], [7.738, 7.524, 24.878], [0.738, 3.895, 21.005], [9.941, 2.28, 20.741], [7.546, 8.382, 17.582], [4.24, 2.277, 24.875], [4.238, 3.743, 23.486], [4.144, 1.804, 21.181], [6.106, 5.026, 21.693], [9.489, 8.677, 25.313], [4.377, 5.027, 16.418], [5.244, 3.918, 18.26], [5.987, 8.679, 25.3], [4.195, 5.747, 21.071], [4.239, 7.529, 24.87], [8.956, 4.682, 17.519], [5.987, 3.429, 25.309], [9.504, 4.663, 21.716], [0.735, 3.74, 23.485], [9.486, 6.235, 25.248], [7.745, 8.989, 23.488], [3.942, 8.936, 20.513], [9.485, 4.859, 23.778], [9.486, 3.427, 25.306], [9.535, 7.329, 21.381], [7.742, 6.098, 19.784], [7.538, 7.167, 21.376], [2.486, 4.86, 23.778], [10.011, 9.98, 21.684], [2.493, 8.679, 25.299], [8.234, 2.758, 17.533], [9.493, 0.987, 25.257], [0.78, 0.756, 20.818], [10.192, 6.983, 17.851], [2.487, 3.428, 25.305], [2.492, 10.112, 23.774], [7.745, 1.013, 23.3], [4.24, 6.264, 23.292], [1.162, 1.39, 18.861], [0.738, 2.276, 24.877], [2.494, 0.988, 25.242], [2.704, 7.391, 20.998], [4.372, 5.773, 18.994], [2.181, 3.604, 17.086], [1.076, 8.419, 17.778], [5.989, 4.86, 23.78], [7.736, 3.736, 23.485], [0.736, 7.526, 24.877], [2.156, 2.24, 21.298], [5.61, 3.767, 14.152], [7.737, 6.263, 23.296], [8.174, 6.493, 17.938], [3.786, 0.537, 19.704], [2.397, 9.958, 21.662], [0.735, 1.017, 23.296], [5.374, 7.518, 20.989], [5.996, 10.112, 23.774], [0.5, 4.999, 17.254], [3.898, 6.678, 17.335], [1.465, 8.867, 15.714], [6.426, 1.845, 21.009], [4.433, 3.518, 20.136], [7.865, 0.837, 18.596], [8.323, 1.286, 16.024], [7.045, 3.476, 19.012], [1.393, 1.971, 17.178], [8.211, 10.027, 17.065], [3.592, 10.324, 14.708], [7.736, 3.622, 21.064], [6.617, 3.231, 16.446], [10.25, 2.776, 16.93], [3.033, 3.786, 12.308], [4.712, 5.122, 12.736], [3.378, 8.501, 18.463], [2.715, 0.211, 17.066], [6.422, 5.62, 17.357], [0.871, 9.137, 19.628], [9.288, 1.882, 13.55], [10.042, 9.834, 17.258], [4.574, 10.654, 17.811], [7.281, 3.06, 10.103], [5.932, 10.254, 16.596], [6.858, 10.598, 20.287], [7.892, 6.556, 15.49], [1.56, 5.217, 11.379], [5.704, 9.668, 19.098], [0.161, 7.019, 11.438], [6.287, 8.519, 14.952], [7.162, 2.222, 14.436], [4.709, 1.973, 17.756], [8.215, 9.402, 15.186], [9.877, -0.002, 14.416], [6.32, 5.109, 15.439], [0.728, 4.616, 19.208]]}, "notes_on_the_results": {"known_limit": "Where our DFT code holds a lanthanide's 4f shell in the core, it uses pslibrary's PAW files with an added f projector. That projector was set by agreement with VASP, so a repeat in VASP isn't wholly independent. "}, "run_times": ["melt and quench of 2 cells with the learned potential PET-MAD, 64 runs (180 atoms): 2,581 to 5,042 s each on 4 vCPUs (AMD EPYC, Intel Xeon).", "r²SCAN relaxation in our DFT code, 128 runs (180 atoms): 157 to 736 s each on 16 vCPUs (AMD EPYC, Intel Xeon).", "HSE06 single point in our DFT code, 4 runs (180 atoms): 952 to 1,019 s each on 16 vCPUs (AMD EPYC)."]}